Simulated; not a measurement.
{"formula": "Sc6PdAl5", "space_group": "Cmmm", "property": "Bader charges", "method": {"name": "r²SCAN, with Bader's analysis of the density", "program": "our DFT code", "known_error": "In our tests on over 100 crystals, our DFT code's and VASP's mean charges of an element differed by 0.01 e in the median, and by about 0.3 e at most, in perchlorates, where our DFT code's match a calculation with all the electrons."}, "notes": ["Sites are numbered by element in the order of the structure's list, and are given only where an element's atoms differ by 0.05 e or more.", "A Bader charge is not an oxidation state: in a salt it's usually smaller, and in an alloy it also counts how the atoms share the space.", "Our own script averages the atoms' charges, and gives any maximum of the density on a bond between two like atoms of a non-metal or metalloid to those atoms.", "Electrons between the atoms, as in an electride, count as an atom's unless the density has a maximum there."], "structure": {"cell": {"a": 4.747, "b": 14.238, "c": 6.791}, "sites": [["Sc", "4k", 0, 0, 0.2466], ["Sc", "8n", 0, 0.3358, 0.2471], ["Pd", "2b", 0.5, 0, 0], ["Al", "2c", 0.5, 0, 0.5], ["Al", "4i", 0, 0.1673, 0], ["Al", "4j", 0, 0.1693, 0.5]], "relaxed_in": "r²SCAN", "starting_structure": "a calculated one from the Alexandria database"}, "values": {"mean_charges_e": {"Sc": 1.37, "Pd": -1.84, "Al": -1.27}, "charges_of_unlike_sites_e": {"Sc1": 1.4, "Sc2": 1.35, "Al1": -1.31, "Al2": -1.23, "Al3": -1.3}, "mean_basin_volumes_Å3": {"Sc": 12.3, "Pd": 27.1, "Al": 25.7}}, "ground_state": {"method": "r²SCAN", "program": "our DFT code", "energy_above_hull_meV_per_atom": 41, "magnetic_order": "none"}, "run_times": {"this_property": ["Our DFT code, r²SCAN single point with Bader charges (12 atoms, 384 k-points): 26 s on 4 vCPUs (AMD EPYC)."]}}